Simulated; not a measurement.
{"material": "amorphous As₁₅Te₃₃S₂₆Se₂₆", "nominal_atomic_percent": {"As": 15.0, "S": 26.0, "Se": 26.0, "Te": 33.0}, "how_its_cells_were_made": "A learned potential (a NEP) cooled 6 melts of about 100 atoms (starting temperature 1200 K) at 0.7 K/ps, under 0.3 GPa, and another, PET-MAD, annealed them. VASP, in r²SCAN+rVV10 without spin, then relaxed each glass's atoms and volume at 0 K. The melts were cooled under a load, which was chosen to bring six trial glasses near their measured densities. So fast a quench leaves more disorder than a real glass has, and the composition may really crystallise or unmix.", "cell": "Number 6 of 6. One cell's values scatter about the glass's.", "atoms_in_the_cell": {"As": 16, "S": 26, "Se": 26, "Te": 33}, "structure": {"method": "A learned potential's quench, last relaxed in r²SCAN+rVV10 by our DFT code.", "cubic_cell_side_angstrom": 14.518, "positions_angstrom": {"As": [[9.81, 1.8, 10.49], [7.98, 2.86, 7.36], [1.24, 11.9, 13.89], [8.05, 1.17, 14.36], [13.53, 3.15, 9.08], [11.64, 6.07, 8.19], [8.82, 6.85, 6.17], [5.14, 5.87, 1.63], [13.26, 2.62, 1.91], [9.86, 14.3, 2.55], [1.8, 6.65, 2.43], [9.52, 10.16, 6.15], [8.61, 8.67, 0.72], [0.34, 9.74, 11.18], [4.41, 1.98, 7.29], [10.29, 11.2, 13.35]], "S": [[1.4, 2.22, 5.69], [9.85, 2.13, 6.17], [11.56, 4.19, 9.58], [7.6, 10.71, 0.49], [9.36, 14.37, 11.66], [12.25, 5.0, 6.27], [2.02, 1.22, 0.94], [13.99, 10.92, 9.44], [8.46, 3.26, 11.64], [10.96, 13.74, 5.33], [11.71, 1.54, 0.54], [0.38, 4.05, 10.67], [8.38, 1.15, 8.85], [10.62, 9.16, 14.27], [2.66, 10.13, 13.68], [5.92, 7.95, 1.74], [3.36, 2.61, 5.35], [8.25, 13.78, 1.06], [4.4, 5.07, 8.39], [9.33, 5.76, 8.08], [13.96, 11.27, 12.63], [6.39, 1.53, 6.26], [7.78, 8.75, 6.83], [8.06, 10.99, 13.04], [3.14, 6.53, 0.6], [12.71, 2.16, 3.97]], "Se": [[3.39, 6.55, 4.24], [0.71, 0.31, 8.93], [5.82, 1.83, 0.58], [6.64, 5.77, 5.73], [4.23, 14.4, 3.59], [1.66, 10.89, 4.61], [10.71, 10.79, 11.01], [11.37, 8.82, 6.65], [9.4, 11.72, 8.0], [6.43, 5.2, 14.07], [4.59, 2.99, 11.01], [9.11, 9.12, 3.06], [4.11, 13.83, 13.44], [1.43, 5.02, 7.27], [7.27, 0.05, 12.37], [4.65, 13.92, 9.78], [1.34, 4.27, 2.92], [0.3, 11.16, 1.49], [2.81, 3.2, 1.34], [8.9, 13.38, 4.56], [13.4, 7.85, 11.5], [12.11, 4.8, 1.77], [11.36, 12.34, 1.97], [6.4, 11.19, 3.62], [5.15, 6.82, 7.37], [13.28, 1.02, 10.2]], "Te": [[7.02, 12.36, 7.4], [0.6, 1.26, 13.42], [13.2, 8.45, 3.02], [7.15, 8.55, 9.84], [14.33, 6.1, 5.68], [2.46, 14.35, 11.51], [10.18, 2.95, 3.89], [12.95, 5.75, 14.05], [10.78, 7.22, 3.23], [9.85, 8.48, 10.57], [3.52, 4.73, 12.66], [5.73, 11.42, 9.7], [8.89, 5.26, 0.46], [4.65, 11.36, 12.83], [4.92, 8.78, 3.99], [14.29, 9.28, 7.69], [6.31, 4.44, 9.88], [4.97, 12.56, 2.11], [10.15, 4.9, 12.48], [3.41, 14.0, 7.45], [7.67, 4.38, 3.32], [6.23, 1.84, 3.07], [12.15, 11.84, 4.38], [13.14, 14.12, 0.38], [3.6, 10.51, 6.21], [3.54, 7.15, 11.36], [0.4, 6.2, 9.51], [13.84, 8.35, 0.29], [5.85, 8.34, 12.37], [14.0, 13.62, 6.93], [1.28, 14.34, 4.97], [2.44, 8.65, 7.96], [2.62, 9.94, 2.35]]}}, "density": {"method": "The volume that VASP's r²SCAN+rVV10 gave after the learned potential's quench.", "known_error": "It was about 4% under the measured density in 32 chalcogenide glasses and films.", "g_per_cm3": 4.5}, "thermal_conductivity": {"method": "Calculated by the harmonic theory of Allen and Feldman, in r²SCAN+rVV10 without spin, by our plane-wave PAW DFT code. That relaxed the cell's atoms again at its volume, to 0.003 eV/Å, and found its force constants by perturbation theory, at 300 eV and Γ. They were interpolated to 4×4×4 wavevectors. The long-ranged forces of the Born charges are left out in this cell, where the filled and empty levels at that k-point, which may be a defect's, lie within 0.5 eV, and the levels there are smeared by 0.05 eV. A mode's diffusivity sums its couplings to the others by the heat flux, and we gave that sum's delta function a Gaussian's standard deviation of 0.36 meV, which is four spacings of the lower half of the modes. The modes have Bose–Einstein statistics, and the structure is frozen at every temperature. Anharmonicity, the long free paths of sound waves, any electrons' heat and a film's interfaces are left out.", "known_error": "It usually reads low, and it failed its check on changes. For about 35 chalcogenide glasses and films at room temperature, it gave a median of about 0.75 of the measured value, and 0.6 to 1.15 for eight in ten. Most bulk selenides read about 0.7, as did Ge₂Sb₂Te₅, the best-measured film, while one laboratory's films and two Te-rich glasses mostly read high. It followed the changes among bulk Ge–Ga–Se glasses, but among like tellurides it did worse than assuming none. Other temperatures are unchecked, and many such glasses soften or crystallise below 600 K.", "at_300_k_w_per_m_k": 0.144, "along_x_y_and_z_at_300_k_w_per_m_k": [0.14, 0.139, 0.154], "by_temperature_w_per_m_k": {"100 K": 0.135, "150 K": 0.14, "200 K": 0.143, "250 K": 0.144, "300 K": 0.144, "400 K": 0.145, "500 K": 0.145, "600 K": 0.145}}, "run_times": ["r²SCAN+rVV10 relaxation, perturbation theory and Allen–Feldman sums in our DFT code (101 atoms): 804 s on 16 vCPUs (AMD EPYC)."]}